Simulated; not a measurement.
{"formula": "Zn2In2Bi", "space_group": "P4/mbm", "property": "electric field gradients and quadrupole couplings", "method": {"name": "r²SCAN", "program": "dft", "known_error": "In our tests on 74 crystals, 83 quadrupole couplings of various elements lay typically 10% from the measured ones, and within 25% four times in five, though small ones can be far off."}, "notes": ["The gradients are for atoms at rest. Vzz is the tensor's principal value of largest size. A coupling is the size of eQVzz/h, for the isotope's tabulated quadrupole moment Q (Stone, IAEA, INDC(NDS)-0833, 2021, and for Bi arXiv:2503.19488). The gradients are calculated with harder PAW data than usual, which can change the gradients at elements other than Bi by about a tenth.", "Spin–orbit coupling is left out, which can move the gradients at and beside In and Bi. In our tests it moved some heavy elements' by next to nothing, and Bi's in Bi₂Se₃ by over half."], "caution": "Some of these results are doubtful; see the notes after them.", "structure": {"cell": {"a": 7.486, "c": 4.161}, "sites": [["Zn", "4g", 0.1186, 0.6186, 0], ["In", "4h", 0.3219, 0.8219, 0.5], ["Bi", "2a", 0, 0, 0]], "relaxed_in": "r²SCAN", "starting_structure": "a calculated one from the Alexandria database"}, "values": {"sites": {"Zn": {"Vzz_1e21_V_per_m2": -2.86, "asymmetry": 0.27, "isotope": "67Zn", "quadrupole_coupling_size_MHz": 8.45, "highest_NQR_line_MHz": 2.5}, "In": {"Vzz_1e21_V_per_m2": 7.39, "asymmetry": 0.31, "isotope": "115In", "quadrupole_coupling_size_MHz": 138, "highest_NQR_line_MHz": 22.8}, "Bi": {"Vzz_1e21_V_per_m2": -20.5, "asymmetry": 0.0, "Vzz_axis": "along c", "isotope": "209Bi", "quadrupole_coupling_size_MHz": 210, "highest_NQR_line_MHz": 34.9}}}, "ground_state": {"method": "r²SCAN", "program": "dft", "energy_above_hull_meV_per_atom": 161, "magnetic_order": "none"}, "notes_on_the_results": {"notes": ["By Löwdin's projections, Bi's p orbital along the axis of Vzz holds 1.09 electrons, and the two across it 1.13 each on average. These counts move charge from anions to cations, so they compare only between sites with like neighbours, and to about 0.03 electron. In our tests an imbalance of under 0.2 electron followed the gradient poorly.", "At Zn and In, a coarser mesh of k-points may change the gradient by up to a quarter, or by 0.04 × 10²¹ V/m² where it is small."]}, "run_times": {"this_property": ["r²SCAN single point with electric field gradients (10 atoms, 1,664 k-points, 800 eV cutoff): 28 s on 16 vCPUs (AMD EPYC).", "r²SCAN single point with electric field gradients (10 atoms, 784 k-points, 800 eV cutoff): 63 s on 4 vCPUs (AMD EPYC).", "r²SCAN single point (10 atoms, 384 k-points): 19 s on 4 vCPUs (AMD EPYC).", "Together these used 13 vCPU-minutes."]}}